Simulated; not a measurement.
{"formula": "Ag3VSe3S", "space_group": "R3m", "property": "dielectric response", "method": {"name": "r²SCAN perturbation theory for the field, and r²SCAN+rVV10 finite displacements for the vibrations, at 0 K", "program": "dft", "known_error": "In our tests against measurements, in r²SCAN, electronic permittivities over 5, in transition metals' compounds, were typically 16% too high (12 crystals), and static ones under 20 in those compounds were 13% off (10, mostly measured at room temperature)."}, "notes": ["In our tests on crystals that have gaps under 1.5 eV and no Pb or Bi, the electronic permittivity was up to 40% off.", "The indices and the reflectance, at normal incidence, hold well below the gap and above the vibrations, and the polarisability is by Clausius and Mossotti's relation. A single permittivity is a mean over directions, and the single index and the reflectance follow from the mean electronic permittivity. The principal indices are listed lowest first, and the birefringence is their spread.", "Tensors have x along a and y in the plane of a and b, and a Born tensor is that of the atom at its site's listed position, with a row for each direction of the field.", "The listed frequencies are harmonic, at Γ and transverse, with each degenerate set given once. Stability away from Γ wasn't calculated.", "The static permittivity is for a cell that keeps its shape, so it leaves out any part from a piezoelectric strain.", "The remaining notes are on the crystal's structure and ground state.", "r²SCAN+rVV10 puts Cu's and Ag's filled d levels too high, so such a compound's gap is typically 0.6 to 1.1 eV too narrow, and can close."], "caution": "Some of these results are doubtful; see the notes after them.", "values": {"static_permittivity": 6.65, "electronic_permittivity": 6.09, "ionic_permittivity": 0.56, "refractive_index": 2.47, "principal_refractive_indices": [2.45, 2.45, 2.502], "birefringence": 0.052, "reflectance_below_the_gap": 0.179, "electronic_polarisability_Å3_per_formula_unit": 33.0, "static_permittivity_tensor": [[6.53, 0, 0], [0, 6.53, 0], [0, 0, 6.89]], "electronic_permittivity_tensor": [[6.0, 0, 0], [0, 6.0, 0], [0, 0, 6.26]], "born_charges_e": [{"site": "Ag", "mean": 0.32, "tensor": [[0.24, 0.09, 0.01], [0.09, 0.34, 0], [0.07, -0.04, 0.38]]}, {"site": "V", "mean": 1.51, "tensor": [[1.4, 0, 0], [0, 1.4, 0], [0, 0, 1.73]]}, {"site": "Se", "mean": -0.6, "tensor": [[-1.19, 0.7, -0.43], [0.7, -0.39, 0.25], [-0.49, 0.28, -0.23]]}, {"site": "S", "mean": -0.66, "tensor": [[0.1, 0, 0], [0, 0.1, 0], [0, 0, -2.18]]}], "infrared_active_frequencies_cm-1": [32, 96, 106, 126, 126, 179, 191, 199, 239, 270, 314, 396], "permittivity_that_each_adds": [0.01, 0.14, 0.02, 0.08, 0.07, 0.0, 0.01, 0.01, 0.0, 0.05, 0.08, 0.1], "other_optical_frequencies_cm-1": [28, 176], "highest_polar_longitudinal_frequency_cm-1": 405}, "structure": {"cell": {"a": 8.378, "c": 10.852}, "sites": [["Ag", "9b", 0.1674, 0.8326, 0], ["V", "3a", 0, 0, 0.1655], ["Se", "9b", 0.1562, 0.8438, 0.2374], ["S", "3a", 0, 0, 0.9614]], "relaxed_in": "r²SCAN+rVV10", "starting_structure": "a calculated one from the Open Quantum Materials Database"}, "ground_state": {"method": "r²SCAN+rVV10", "program": "dft", "energy_above_hull_meV_per_atom": 92, "magnetic_order": "none"}, "notes_on_the_results": {"notes": ["The least direct gap is only 1.02 eV in r²SCAN+rVV10, whose gaps are usually too narrow, so the electronic permittivity and the figures that grow with it may be too large. In our tests r²SCAN's ε∞ was 7% above measurement in GaAs, but 29% in Cu₂O, whose band edge has d states.", "Of the 0.56 that the ions add to the mean permittivity, 0.14 comes from the vibration at 96 cm⁻¹ (kinetic energy 73% Ag and 26% Se), 0.10 from that at 396 cm⁻¹ (53% S and 46% V) and 0.08 from that at 126 cm⁻¹ (36% Ag, 25% Se, 23% V and 16% S). The polar vibrations' mean frequency, weighted by what each adds and taken over inverse squares, is 137 cm⁻¹. That leaves out those under 96 cm⁻¹, which together add only 0.01.", "The lowest optical vibration's kinetic energy is 71% Ag and 29% Se, and the highest one's 53% S and 46% V."]}, "run_times": {"this_property": ["r²SCAN+rVV10 finite-difference Γ-point phonons with their ground state (8 atoms, 108 k-points): 1.9 min on 16 vCPUs (Intel Xeon).", "r²SCAN DFPT permittivity and Born charges with their ground state (8 atoms, 108 k-points, further k-points of its own for the field's response): 18 s on 16 vCPUs (AMD EPYC).", "Together these used 35 vCPU-minutes."]}}